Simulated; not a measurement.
{"formula": "Ti4Cr3Mn5", "space_group": "Amm2", "property": "surface energy and work function", "of": {"face": "(1 0 0)", "terminations": ["3 Mn, with Ti at 1.45 Å beneath it as cut", "Ti, with Cr at 0.50 Å, Ti at 1.02 Å and CrMn2 at 2.44 Å beneath it as cut"]}, "method": {"name": "r²SCAN on a slab", "program": "dft", "known_error": "In our r²SCAN tests on four faces of Fe and Ni, work functions were 0.25 to 1.0 eV too low, and Fe's mean surface energy matched measurement; other magnets' are untested."}, "notes": ["The slab was started in the crystal's magnetic order, and no other was tried at the face.", "The surface stress is rough: in our test on one face of a metal, it went from 0.8 to 1.9 N/m with the mesh and the thickness.", "The moments are sizes, for each element's outermost atoms, however deep those lie. Each is within a sphere whose radius is about 0.4 of its atom's shortest bond, so a change in that bond at the face changes the value by that alone.", "The cut breaks 42.0 Ti–Mn (2.83 to 2.90 Å), 14.0 Cr–Mn (2.44 Å) and 4.7 Ti–Ti (2.89 Å) bonds per nm², for the two new faces together.", "The slab's two sides differ, so its energy and stress are their means, and any pair of numbers is in the order of the terminations.", "The slab is bare and stoichiometric. A learned potential (PET-OMat) chose its cut and starting positions, from which r²SCAN relaxed it, with its middle held. A reconstruction may have been missed, and no other thickness was tried.", "The remaining notes are on the crystal's structure and ground state.", "r²SCAN puts the magnetic metals Cr, Fe and Co too low in energy beside many of their compounds, so one that has been made can seem unstable, most of all where that element is among its competing phases.", "r²SCAN can give a metal moments that are too large, or that the real one lacks, and can choose the wrong order."], "values": {"mean_surface_energy_J_per_m2": 2.37, "work_function_eV": [4.2, 4.01], "mean_tensile_surface_stress_averaged_over_directions_N_per_m": -1.0, "outer_atoms_move_out_from_slab_middle_A": [{"Mn": 0.0}, {"Ti": -0.22}], "moment_within_spheres_of_topmost_atoms_μB": [{"Mn": 3.28, "Ti": 0.8, "Cr": 2.22}, {"Mn": 2.45, "Ti": 0.27, "Cr": 3.23}], "their_moment_within_spheres_in_the_crystal_μB": [{"Mn": 2.58, "Ti": 0.42, "Cr": 2.03}, {"Mn": 2.41, "Ti": 0.42, "Cr": 2.03}]}, "structure": {"cell": {"a": 7.775, "b": 5.026, "c": 8.526}, "sites": [["Ti", "4c", 0.1826, 0, 0], ["Ti", "4c", 0.314, 0, 0.32], ["Cr", "2a", 0, 0, 0.4829], ["Cr", "4c", 0.2502, 0, 0.6606], ["Mn", "2b", 0.5, 0, 0.8339], ["Mn", "4d", 0, 0.2463, 0.2464], ["Mn", "4e", 0.5, 0.2462, 0.0717]], "relaxed_in": "r²SCAN", "starting_structure": "a guess, made by putting other elements into another crystal's structure, and relaxing or resizing it with learned potentials", "slab": {"atoms": 48, "thickness_A": 15.6, "surface_cell": {"a": 5.03, "b": 8.53, "gamma": 90.0}}}, "ground_state": {"method": "r²SCAN", "program": "dft", "energy_above_hull_meV_per_atom": 37, "magnetic_order": "antiferromagnetic"}, "notes_on_the_results": {"notes": ["Another cut of this face gives 2.51 J/m², as the mean of its two sides.", "The remaining notes are on the crystal's structure and ground state.", "Against the structure on which the magnetic orders were first compared, the lowest one's relaxation shifts atoms by up to 0.10 Å."]}, "run_times": {"this_property": ["The learned potential PET-OMat, first guess at the structure, which DFT may not use (24 atoms): 12 s on 4 vCPUs (AMD EPYC).", "The learned potential PET-OMat, screening and relaxations of candidate slabs, 3 runs (at most 96 atoms): from 2.0 min (1 face) to 6.7 min (9 faces) on 16 vCPUs, summing to 12 min.", "r²SCAN relaxation in a fixed cell, 4 runs (spin-polarised, cell with vacuum): from 3.9 min (48 atoms, 40 k-points, 6 steps) to 11 min (48 atoms, 40 k-points, 7 steps) on 16 vCPUs (Intel Xeon), summing to 32 min.", "r²SCAN single point, 7 runs (spin-polarised): from 1.7 min (24 atoms, 693 k-points) to 9.5 min (72 atoms, 42 k-points, cell with vacuum) on 16 vCPUs (Intel Xeon), summing to 34 min.", "Together these used 21 vCPU-hours.", "These runs were for 4 cuts of its faces together."]}}